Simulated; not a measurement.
{"material": "amorphous Sn₇₇Ge₂₃ oxide", "nominal_atomic_percent": {"Ge": 7.67, "O": 66.67, "Sn": 25.67}, "how_its_cells_were_made": "The learned potential PET-MAD-S 1.6 cooled 6 melts of about 102 atoms (starting temperature 3400 to 3600 K) at 74 to 80 K/ps, with its pressure corrected to DFT's, to 45% of their starting temperature, and then to 300 K in a few ps. VASP, in r²SCAN+rVV10 without spin, then relaxed each glass's atoms and volume at 0 K. Springs kept the hot anions from pairing. So fast a quench leaves more disorder than a real glass has, and the composition may really crystallise or unmix.", "cell": "Number 5 of 6. One cell's values scatter about the glass's.", "atoms_in_the_cell": {"Ge": 8, "O": 68, "Sn": 26}, "structure": {"method": "A learned potential's quench, last relaxed in r²SCAN+rVV10 by our DFT code.", "cubic_cell_side_angstrom": 10.87, "positions_angstrom": {"Ge": [[2.16, 4.62, 4.03], [10.38, 0.58, 6.98], [10.76, 9.72, 9.4], [0.92, 2.66, 10.1], [5.22, 1.85, 0.67], [1.89, 2.62, 6.02], [6.4, 7.91, 4.39], [6.96, 4.54, 8.36]], "O": [[3.5, 3.17, 6.58], [4.11, 7.35, 3.14], [9.28, 5.56, 10.85], [2.13, 0.86, 5.93], [9.33, 2.94, 4.46], [2.67, 9.35, 4.84], [9.45, 5.14, 6.0], [2.3, 6.91, 10.25], [7.63, 8.1, 5.61], [9.16, 5.32, 2.9], [0.53, 0.07, 8.29], [10.66, 7.74, 5.45], [1.89, 6.4, 3.8], [4.38, 0.95, 7.87], [4.56, 7.43, 8.95], [5.09, 8.42, 5.48], [2.74, 9.67, 9.64], [4.03, 4.71, 4.07], [3.59, 5.54, 1.21], [5.8, 0.22, 1.71], [3.57, 4.88, 8.69], [5.12, 0.74, 4.98], [6.5, 4.38, 1.97], [9.06, 10.51, 9.84], [8.24, 10.79, 4.38], [7.56, 7.58, 8.95], [6.34, 9.17, 3.2], [7.42, 2.0, 2.96], [2.08, 7.09, 6.71], [2.76, 0.18, 2.59], [6.79, 3.7, 5.18], [10.19, 2.08, 9.75], [6.22, 9.73, 10.17], [3.86, 8.81, 1.0], [9.0, 0.16, 1.58], [9.96, 8.15, 10.49], [1.36, 4.03, 2.52], [10.18, 9.25, 3.31], [8.81, 1.37, 6.98], [6.72, 5.76, 7.1], [4.32, 2.45, 2.09], [3.67, 9.27, 7.39], [8.47, 3.77, 8.34], [0.47, 1.07, 3.12], [5.73, 3.43, 7.7], [9.23, 9.68, 7.31], [1.71, 1.69, 0.53], [9.55, 2.78, 1.6], [6.14, 9.55, 7.62], [0.47, 10.22, 0.16], [6.86, 1.88, 10.7], [4.63, 3.21, 10.45], [1.96, 2.5, 8.74], [0.21, 5.54, 8.34], [6.51, 6.28, 3.87], [7.9, 8.38, 1.15], [4.44, 6.2, 6.21], [5.81, 6.95, 0.8], [10.72, 10.62, 5.41], [4.13, 0.62, 10.7], [0.57, 8.26, 8.62], [0.22, 2.34, 6.62], [1.39, 4.54, 5.65], [2.41, 2.78, 4.29], [6.45, 5.27, 9.89], [0.73, 4.29, 10.77], [1.47, 8.93, 2.05], [0.56, 6.49, 1.29]], "Sn": [[3.79, 10.75, 6.08], [9.18, 3.28, 6.5], [4.38, 5.71, 10.21], [9.84, 9.19, 1.35], [6.42, 0.41, 3.6], [9.37, 1.32, 3.28], [5.13, 5.63, 2.54], [2.46, 7.22, 1.74], [0.21, 6.14, 6.47], [0.25, 6.39, 10.08], [8.77, 1.56, 0.12], [1.19, 10.16, 3.77], [7.69, 6.72, 10.8], [9.3, 9.14, 5.29], [2.5, 10.37, 0.67], [2.55, 7.95, 8.49], [10.44, 4.65, 1.59], [5.85, 9.08, 1.19], [2.33, 2.15, 2.39], [5.8, 7.51, 7.32], [7.78, 4.02, 3.48], [7.78, 9.54, 8.71], [5.09, 4.35, 5.92], [3.24, 7.41, 5.05], [4.6, 10.27, 9.08], [3.92, 2.88, 8.61]]}}, "density": {"method": "The volume that VASP's r²SCAN+rVV10 gave after the learned potential's quench.", "known_error": "It was 4% from the measured density (root mean square) in 45 oxide glasses and dense films.", "g_per_cm3": 6.15}, "thermal_conductivity": {"method": "Calculated by the harmonic theory of Allen and Feldman, in r²SCAN+rVV10 without spin, by our plane-wave PAW DFT code. That relaxed the cell's atoms again at its volume, to 0.003 eV/Å, and found its force constants by perturbation theory, at 500 eV and Γ. They were interpolated to 4×4×4 wavevectors, with the long-ranged forces of the Born charges. A mode's diffusivity sums its couplings to the others by the heat flux, and we gave that sum's delta function a Gaussian's standard deviation of 1.1 meV, which is four spacings of the lower half of the modes. The modes have Bose–Einstein statistics, and the structure is frozen at every temperature. Anharmonicity, the long free paths of sound waves, any electrons' heat and a film's interfaces are left out.", "known_error": "It usually reads low, and it failed its check on films. For about 55 bulk oxide glasses at room temperature, it gave a median 0.8 of the measured value, and 0.65 to 1.1 for eight in ten. About a quarter of those were measured as diffusivities, which we multiplied by our own heat capacities. For 19 oxide and nitride films the median was 0.8 too, but that range was 0.5 to 1.6, and it predicted the changes between one laboratory's films no better than assuming none. In–Zn and In–Ga–Zn oxides read 0.45 to 0.75, and no oxide of Hf or Zr could be checked. Other temperatures are nearly unchecked, and the cold values can be much lower still, as Si₃N₄'s was at 100 K.", "at_300_k_w_per_m_k": 0.752, "along_x_y_and_z_at_300_k_w_per_m_k": [0.788, 0.713, 0.755], "by_temperature_w_per_m_k": {"100 K": 0.41, "150 K": 0.545, "200 K": 0.639, "250 K": 0.705, "300 K": 0.752, "400 K": 0.81, "500 K": 0.842, "600 K": 0.861}}, "dielectric_response": {"method": "Perturbation theory in r²SCAN+rVV10 by our DFT code, on a shifted 2×2×2 mesh, with the ions' part from the harmonic modes at Γ. One soft mode can dominate that part in a cell.", "known_error": "These weren't themselves checked against measurements. In 356 oxide cells both constants were a median 2% above those of a method in VASP, whose static constant erred by about 25% against measured oxides. That one was 1.6 to 1.8 times too high for five of nine films with much La or Zr, and only 0.4 to 0.6 of the four highest measured constants, those of Nb₂O₅, SrTa₂O₆, LaLuO₃ and a bismuth borate.", "electronic_dielectric_constant": 4.15, "static_dielectric_constant": 16.7, "mean_born_charges_e": {"Ge": 3.72, "O": -2.02, "Sn": 4.14}}, "run_times": ["r²SCAN+rVV10 relaxation, perturbation theory with a field and Allen–Feldman sums in our DFT code (102 atoms): 572 s on 16 vCPUs (AMD EPYC)."]}